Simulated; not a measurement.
{"material": "amorphous Y₀.₆Al₀.₄O₀.₉₁N₀.₃₉ on Si", "family": "amorphous insulators on silicon, germanium and other cubic channels", "design": {"channel": "Si", "host": "Y", "guest": "Al", "share": 0.4, "nitrogen": 0.3}, "what": "one cell of amorphous Y₀.₆Al₀.₄O₀.₉₁N₀.₃₉", "formula": "Al20Y30N20O45", "method": "Quenched from the melt with the learned potential PET-MAD, which also gave the vibrations, and relaxed with its cell in r²SCAN (our DFT code). The gap with vibrations is from one snapshot, so its difference from the gap at rest is noisy. A gap is at Γ. It passes over one filled level for every 20 anions, and up to as many empty ones that are spread over fewer than ten atoms. The optical permittivity is from r²SCAN in VASP.", "check_against_measurements": {"summary": "This method failed its check, against internal photoemission from one group on 12 channels and photoemission from seven groups on silicon. Between channels, a change in the insulator's conduction edge over the channel's valence edge was 0.68 eV off (root mean square), where 0.5 was allowed and predicting no change gives 0.70. A change of insulator was 0.69 eV off for electrons, against 0.64, and 0.87 for holes, against 0.92. Without silica, both were about twice as far off as predicting no change. Against internal photoemission, the conduction edges of insulators other than silica lay 0.5 eV too low on silicon, on average, and 0.5 eV too high on germanium. Barriers for holes were 0.7 eV too high on average, and Al₂O₃'s and HfO₂'s on silicon 0.9 to 2.3 eV too high. Nine of the alloy channels weren't compared, SiGe among them. The channel's gap, which the barrier for electrons subtracts, is unchecked, as are the density, the permittivity and the bonds.", "properties": {}}, "caveats": ["By our own rule, a cell is partly crystallised if its cations' strongest Bragg peak is over half a perfect crystal's. Glassy ones have 0.15 to 0.4 of it, and some lie between.", "The hybrid's gaps of these glasses can miss those of real films by about 2 eV either way. Silica's is 9.9 eV against a measured 8.9 (Afanas'ev and Stesmans, 2000)."], "quench_ps": 14.1, "partly_crystallised": false, "density_g_cm3": 4.391, "optical_permittivity_zz": 4.042, "gap_ev": {"r2scan": 3.178, "hse06": 3.926, "dielectric_dependent_pbe0": 4.63, "dielectric_dependent_pbe0_with_vibrations": 4.352}, "cations": {"Al": {"anions_around": 4.0, "median_bond_angstrom": 1.833}, "Y": {"anions_around": 6.167, "median_bond_angstrom": 2.325}}, "largest_force_left_ev_angstrom": 0.032, "structure_from_learned_potential": {"lattice_angstrom": [[11.72, 0.0, 0.0], [0.0, 11.72, 0.0], [0.0, 0.0, 11.72]], "sites_fractional": [["N", 0.7025, 0.4432, 0.4007], ["O", 0.376, 0.4898, 0.8729], ["Y", 0.689, 0.8899, 0.1421], ["N", 0.1683, 0.4285, 0.311], ["Y", 0.4679, 0.0384, 0.2191], ["Al", 0.1787, 0.3346, 0.4323], ["Al", 0.3856, 0.2645, 0.0731], ["Y", 0.5178, 0.3667, 0.33], ["N", 0.7603, 0.0957, 0.0615], ["Y", 0.611, 0.3593, 0.6265], ["O", 0.7844, 0.8282, 0.4825], ["Y", 0.2533, 0.7274, 0.8424], ["Y", 0.5084, 0.866, 0.9104], ["O", 0.7478, 0.2679, 0.8856], ["Al", 0.9446, 0.7268, 0.9185], ["Y", 0.8819, 0.7144, 0.6209], ["Al", 0.3847, 0.9577, 0.678], ["O", 0.1347, 0.0141, 0.0875], ["O", 0.9985, 0.572, 0.2223], ["Al", 0.3861, 0.1962, 0.799], ["O", 0.242, 0.197, 0.4289], ["Al", 0.8096, 0.131, 0.916], ["O", 0.4929, 0.0165, 0.5817], ["Al", 0.3664, 0.816, 0.1283], ["O", 0.6198, 0.9771, 0.3195], ["O", 0.3593, 0.8106, 0.6842], ["Al", 0.9535, 0.2246, 0.3591], ["Y", 0.1791, 0.6094, 0.1334], ["O", 0.1326, 0.8315, 0.7543], ["O", 0.401, 0.5783, 0.5983], ["N", 0.1161, 0.7807, 0.1943], ["O", 0.3022, 0.2347, 0.6771], ["O", 0.0188, 0.1417, 0.2522], ["Al", 0.2612, 0.4098, 0.9284], ["O", 0.5165, 0.2517, 0.7456], ["O", 0.9545, 0.4065, 0.9146], ["N", 0.2745, 0.8453, 0.9916], ["O", 0.4671, 0.6935, 0.8518], ["O", 0.9503, 0.5563, 0.7454], ["Y", 0.4041, 0.1715, 0.5196], ["Y", 0.9596, 0.4365, 0.0983], ["Y", 0.8587, 0.1763, 0.6154], ["Y", 0.6027, 0.0769, 0.7268], ["Y", 0.9404, 0.0422, 0.1143], ["N", 0.9219, 0.3564, 0.2799], ["O", 0.4614, 0.3542, 0.5133], ["O", 0.9814, 0.8554, 0.0085], ["N", 0.624, 0.8684, 0.7117], ["Y", 0.1866, 0.0849, 0.2727], ["O", 0.2727, 0.0111, 0.5909], ["Y", 0.6621, 0.2549, 0.0615], ["Al", 0.1978, 0.8365, 0.3116], ["Y", 0.0848, 0.2527, 0.8764], ["O", 0.1569, 0.0832, 0.8164], ["N", 0.5731, 0.5552, 0.0381], ["O", 0.0145, 0.2469, 0.708], ["O", 0.0107, 0.787, 0.5204], ["O", 0.4981, 0.1683, 0.0822], ["Y", 0.9227, 0.7387, 0.1749], ["Al", 0.5122, 0.5537, 0.8971], ["O", 0.786, 0.0414, 0.7908], ["Y", 0.671, 0.6396, 0.3757], ["O", 0.9588, 0.1189, 0.9305], ["Y", 0.9317, 0.9362, 0.4261], ["O", 0.7668, 0.4477, 0.1286], ["O", 0.2519, 0.7545, 0.4236], ["N", 0.8594, 0.1243, 0.4332], ["O", 0.9496, 0.5126, 0.4739], ["Y", 0.3808, 0.631, 0.4188], ["O", 0.6049, 0.5089, 0.7769], ["N", 0.881, 0.8023, 0.7942], ["N", 0.0857, 0.6482, 0.9442], ["Y", 0.3258, 0.4291, 0.6784], ["Al", 0.8045, 0.4746, 0.5154], ["O", 0.7359, 0.6031, 0.5669], ["O", 0.8761, 0.912, 0.2348], ["Al", 0.4603, 0.553, 0.1526], ["O", 0.6895, 0.8695, 0.9503], ["N", 0.1613, 0.4148, 0.0552], ["O", 0.8484, 0.6347, 0.0055], ["Y", 0.0285, 0.4189, 0.6325], ["Al", 0.7716, 0.389, 0.2722], ["Al", 0.7471, 0.877, 0.8112], ["Y", 0.0044, 0.96, 0.7974], ["Al", 0.0132, 0.4736, 0.3382], ["Al", 0.7162, 0.5942, 0.0893], ["Al", 0.1294, 0.8616, 0.0634], ["N", 0.1636, 0.4312, 0.798], ["N", 0.3986, 0.3997, 0.1595], ["N", 0.5002, 0.8937, 0.1005], ["Y", 0.5338, 0.6847, 0.6733], ["Al", 0.0512, 0.5207, 0.8609], ["O", 0.1257, 0.9473, 0.3901], ["N", 0.3138, 0.2528, 0.9295], ["Y", 0.6827, 0.1421, 0.3806], ["N", 0.3536, 0.6674, 0.1766], ["N", 0.7315, 0.7022, 0.2042], ["O", 0.1975, 0.4226, 0.5503], ["O", 0.0417, 0.274, 0.4775], ["N", 0.8108, 0.3738, 0.6369], ["Al", 0.2391, 0.3658, 0.186], ["Y", 0.1756, 0.8468, 0.5705], ["O", 0.6721, 0.2749, 0.2478], ["O", 0.5137, 0.5536, 0.3031], ["O", 0.2774, 0.2104, 0.1694], ["Y", 0.6165, 0.8911, 0.504], ["O", 0.9965, 0.0208, 0.6187], ["O", 0.6646, 0.1756, 0.5739], ["Y", 0.27, 0.0426, 0.9522], ["Y", 0.7959, 0.4451, 0.8147], ["Y", 0.1426, 0.1412, 0.6115], ["O", 0.4875, 0.1751, 0.3546], ["O", 0.5334, 0.7329, 0.4736], ["O", 0.3116, 0.924, 0.2449], ["N", 0.422, 0.0361, 0.8148]]}, "structure_after_r2scan": {"lattice_angstrom": [[12.043, -0.041, -0.075], [-0.041, 11.662, -0.085], [-0.075, -0.085, 11.328]], "sites_fractional": [["N", 0.6973, 0.4504, 0.4036], ["O", 0.3906, 0.475, 0.8611], ["Y", 0.6888, 0.8838, 0.1439], ["N", 0.1422, 0.4265, 0.2991], ["Y", 0.4697, 0.0347, 0.2218], ["Al", 0.1678, 0.3397, 0.4298], ["Al", 0.3848, 0.2668, 0.08], ["Y", 0.5186, 0.3738, 0.3393], ["N", 0.7615, 0.1023, 0.0642], ["Y", 0.6207, 0.3488, 0.6425], ["O", 0.7854, 0.8221, 0.4751], ["Y", 0.2452, 0.7223, 0.8344], ["Y", 0.5101, 0.8571, 0.9022], ["O", 0.7455, 0.2633, 0.8754], ["Al", 0.9301, 0.6772, 0.8729], ["Y", 0.8878, 0.7115, 0.6051], ["Al", 0.3817, 0.9595, 0.6759], ["O", 0.1392, 0.0224, 0.087], ["O", 0.9855, 0.5706, 0.2211], ["Al", 0.3897, 0.1976, 0.8021], ["O", 0.2424, 0.2097, 0.4269], ["Al", 0.8109, 0.1323, 0.9148], ["O", 0.4902, 0.0147, 0.581], ["Al", 0.3618, 0.815, 0.1261], ["O", 0.6237, 0.9796, 0.3179], ["O", 0.3378, 0.819, 0.6981], ["Al", 0.95, 0.2269, 0.3623], ["Y", 0.168, 0.6152, 0.1509], ["O", 0.1137, 0.8086, 0.7521], ["O", 0.4159, 0.5845, 0.5862], ["N", 0.1081, 0.7886, 0.197], ["O", 0.306, 0.2408, 0.6791], ["O", 0.018, 0.1704, 0.2351], ["Al", 0.2736, 0.4078, 0.9198], ["O", 0.5214, 0.2444, 0.7574], ["O", 0.9657, 0.3932, 0.9266], ["N", 0.2676, 0.8408, 0.9897], ["O", 0.484, 0.6822, 0.8432], ["O", 0.9425, 0.5669, 0.7575], ["Y", 0.4002, 0.1706, 0.5188], ["Y", 0.9709, 0.4002, 0.124], ["Y", 0.8664, 0.1742, 0.6212], ["Y", 0.6031, 0.074, 0.7355], ["Y", 0.9393, 0.0407, 0.1113], ["N", 0.906, 0.3641, 0.3057], ["O", 0.469, 0.3516, 0.5275], ["O", 0.9883, 0.8802, 0.0022], ["N", 0.623, 0.866, 0.7116], ["Y", 0.1803, 0.0971, 0.2671], ["O", 0.2747, 0.0165, 0.5858], ["Y", 0.657, 0.2564, 0.0555], ["Al", 0.1936, 0.8499, 0.3131], ["Y", 0.0928, 0.2407, 0.8865], ["O", 0.1576, 0.0734, 0.8179], ["N", 0.5705, 0.5379, 0.0435], ["O", 0.0258, 0.252, 0.714], ["O", 0.013, 0.7867, 0.5029], ["O", 0.494, 0.1704, 0.0853], ["Y", 0.9258, 0.7349, 0.1398], ["Al", 0.5197, 0.5427, 0.8934], ["O", 0.7878, 0.035, 0.7905], ["Y", 0.6769, 0.6455, 0.3707], ["O", 0.9563, 0.1234, 0.9279], ["Y", 0.9306, 0.931, 0.4158], ["O", 0.7757, 0.4364, 0.1184], ["O", 0.2507, 0.7685, 0.4261], ["N", 0.8608, 0.1199, 0.4287], ["O", 0.9427, 0.5298, 0.4895], ["Y", 0.3914, 0.6599, 0.4115], ["O", 0.6158, 0.4981, 0.7774], ["N", 0.8744, 0.7972, 0.785], ["N", 0.0572, 0.647, 0.971], ["Y", 0.3321, 0.4377, 0.6625], ["Al", 0.8017, 0.4749, 0.5225], ["O", 0.7327, 0.605, 0.5757], ["O", 0.8737, 0.9058, 0.2238], ["Al", 0.4563, 0.5534, 0.1545], ["O", 0.6879, 0.8693, 0.9505], ["N", 0.1653, 0.4248, 0.0435], ["O", 0.8183, 0.6106, 0.9616], ["Y", 0.0324, 0.4294, 0.6501], ["Al", 0.7638, 0.3934, 0.272], ["Al", 0.7475, 0.8737, 0.8095], ["Y", 0.9997, 0.9475, 0.8079], ["Al", 0.9994, 0.4861, 0.3503], ["Al", 0.7153, 0.5811, 0.0777], ["Al", 0.1272, 0.8677, 0.061], ["N", 0.1729, 0.4537, 0.7998], ["N", 0.391, 0.4047, 0.1676], ["N", 0.4965, 0.8866, 0.0999], ["Y", 0.5653, 0.6688, 0.6659], ["Al", 0.078, 0.5007, 0.9162], ["O", 0.1206, 0.9629, 0.3879], ["N", 0.3132, 0.2517, 0.932], ["Y", 0.6861, 0.1467, 0.3786], ["N", 0.3492, 0.6676, 0.1809], ["N", 0.7395, 0.6955, 0.1906], ["O", 0.1911, 0.4347, 0.5465], ["O", 0.0424, 0.2717, 0.4815], ["N", 0.8179, 0.3709, 0.6412], ["Al", 0.2371, 0.3739, 0.1836], ["Y", 0.1662, 0.8559, 0.574], ["O", 0.6653, 0.281, 0.2465], ["O", 0.5158, 0.5619, 0.3048], ["O", 0.2705, 0.2206, 0.1674], ["Y", 0.6265, 0.9001, 0.5085], ["O", 0.004, 0.0175, 0.6199], ["O", 0.6748, 0.1639, 0.5808], ["Y", 0.2777, 0.0373, 0.9527], ["Y", 0.8056, 0.4461, 0.8327], ["Y", 0.1437, 0.142, 0.6117], ["O", 0.4931, 0.1774, 0.3574], ["O", 0.5452, 0.7443, 0.4704], ["O", 0.3081, 0.931, 0.2434], ["N", 0.4223, 0.0359, 0.8172]]}, "run_times": ["r²SCAN and HSE06 on the channel's crystal in our DFT code (8 atoms): 26 s on 16 vCPUs (Intel Xeon).", "melt, quench and vibrations of the glass with PET-MAD, 6 runs (115 atoms): 888 to 2,512 s each on 4 vCPUs (AMD EPYC, Intel Xeon).", "r²SCAN relaxation of the glass in our DFT code, 6 runs (115 atoms): 103 to 400 s each on 16 vCPUs (AMD EPYC, Intel Xeon).", "levels of the glass in our DFT code, once with HSE06 and twice with dielectric-dependent PBE0, 6 runs (115 atoms): 204 to 385 s each on 16 vCPUs (AMD EPYC, Intel Xeon).", "melt and quench of the insulator on the channel with PET-MAD, 10 runs (224 atoms): 1,008 to 1,258 s each on 16 vCPUs (AMD EPYC).", "r²SCAN relaxation of the stack in our DFT code, 10 runs (224 atoms): 82 to 234 s each on 16 vCPUs (AMD EPYC, Intel Xeon)."]}